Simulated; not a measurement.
{"formula": "C8H20Br4N2Pb", "space_group": "P2_1/c", "property": "orbital make-up of the electronic states", "method": {"name": "r²SCAN+rVV10, with Löwdin's projections of the states", "program": "our DFT code", "known_error": "In our tests on 61 crystals, our DFT code and VASP agreed within 0.05 eV on a centre and 1 point on a share nine times in ten, but another choice of orbitals often changes a share by 10 to 60% of itself, and typically moves a centre by 0.1 eV, or by 0.3 for an early metal's d and 0.7 for a metal's p."}, "notes": ["Our DFT code projects the states on free atoms' orbitals, made orthogonal by Löwdin's method, and our own script averages over energy, so counts and shares are approximate.", "A shell's centre is the mean energy of the middle 80% of its filled states, over all its element's atoms, and its marks are the means around their 10% and 90% points. Its count includes its share of the bonds, so a formally empty shell has one too.", "Energies are from the valence-band top, and states are counted down to −12 eV, or −17 for Pb 6s. A shell may have gaps between its marks, so its centre is a mean and needn't be a level. Weight in a distant band can pull a mark far out, and the centre too.", "The shares of the highest filled and the lowest empty state are means over any states that are degenerate with them. Those within 0.3 eV can differ, since a flatter band nearby can outweigh that state.", "The rest of the states lies in shells that aren't named, such as most elements' outer s, or in no orbital, as between the atoms.", "These states are calculated without spin–orbit coupling, which would split Br 4p and Pb 6p.", "The remaining notes are on the crystal's structure and ground state.", "Without spin–orbit coupling, the gap in r²SCAN+rVV10 of a halide of Tl or Pb is typically about 10% too narrow.", "With spin–orbit coupling a gap in r²SCAN+rVV10 is usually too narrow, so it needn't be nearer the real one than the gap without."], "caution": "Some of these results are doubtful; see the notes after them.", "structure": {"cell": {"a": 11.909, "b": 8.15, "c": 8.235, "beta": 96.5}, "sites": [["N", "4e", 0.2035, 0.0803, 0.6221], ["H", "4e", 0.1184, 0.0579, 0.6119], ["H", "4e", 0.2158, 0.1973, 0.5783], ["H", "4e", 0.206, 0.5749, 0.9196], ["H", "4e", 0.2315, 0.0781, 0.7459], ["H", "4e", 0.2678, 0.6576, 0.1072], ["H", "4e", 0.3617, 0.1141, 0.4052], ["H", "4e", 0.3788, 0.6666, 0.7982], ["H", "4e", 0.4131, 0.1747, 0.6997], ["H", "4e", 0.4455, 0.7328, 0.9889], ["H", "4e", 0.4645, 0.5267, 0.2328], ["Pb", "2a", 0, 0, 0], ["C", "4e", 0.2613, 0.5475, 0.0313], ["C", "4e", 0.3759, 0.0112, 0.4917], ["C", "4e", 0.4336, 0.6267, 0.9065], ["C", "4e", 0.4523, 0.0719, 0.6415], ["Br", "4e", -0.0028, 0.685, 0.1864], ["Br", "4e", 0.2549, 0.0272, 0.0252]], "relaxed_in": "r²SCAN+rVV10", "starting_structure": "a measured one from the Crystallography Open Database"}, "values": {"filled_shells": {"N 2p": {"electrons_per_atom": 3.9, "centre_eV": -8.36, "lower_mark_eV": -10.1, "upper_mark_eV": -5.3}, "H 1s": {"electrons_per_atom": 0.6, "centre_eV": -5.82, "lower_mark_eV": -10.0, "upper_mark_eV": -2.5}, "Pb 6s": {"electrons_per_atom": 2.0, "centre_eV": -6.71, "lower_mark_eV": -8.5, "upper_mark_eV": -0.8}, "Pb 6p": {"electrons_per_atom": 1.2, "centre_eV": -2.81, "lower_mark_eV": -3.5, "upper_mark_eV": -2.0}, "C 2p": {"electrons_per_atom": 3.0, "centre_eV": -4.98, "lower_mark_eV": -9.1, "upper_mark_eV": -2.4}, "Br 4p": {"electrons_per_atom": 5.5, "centre_eV": -1.73, "lower_mark_eV": -3.0, "upper_mark_eV": -1.0}}, "shares_within_0.3_eV_of_the_valence_band_top_percent": {"Br 4p": 73, "Pb 6s": 23, "Pb 6p": 2, "the rest": 1}, "shares_within_0.3_eV_of_the_conduction_band_bottom_percent": {"Pb 6p": 79, "Br 4p": 7, "H 1s": 1, "the rest": 12}, "shares_of_the_highest_filled_state_percent": {"Br 4p": 74, "Pb 6s": 25, "the rest": 1}, "shares_of_the_lowest_empty_state_percent": {"Pb 6p": 82, "Br 4p": 6, "the rest": 12}}, "ground_state": {"method": "r²SCAN+rVV10", "program": "our DFT code", "energy_above_hull_meV_per_atom": 46, "magnetic_order": "none"}, "notes_on_the_results": {"notes": ["What a shell has below the lowest energy that is counted, as in the 2s bands of N, O and F, is left out, so its count can be short. That limit may run through a band here, so the marks and centres of N 2p may depend on it."]}, "run_times": {"this_property": ["Our DFT code, r²SCAN+rVV10 single point with density of states (70 atoms, 3×3×3 k-mesh, 245-point k-mesh for the density of states): 77 s on 16 vCPUs (AMD EPYC)."]}}